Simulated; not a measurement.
{"film": "amorphous Ga₂O₃", "defect": "an oxygen vacancy", "method": "Plane-wave PAW DFT in VASP 6.6.1, with the potentials In_d, Ga_d_GW, Zn, O and H, at 450 eV, in a periodic amorphous cell of about 72 metal atoms, made self-consistent at the one k-point (¼, ¼, ¼). Each run begins with a rough one in PBEsol, which in a charged cell gives a BRMIX warning, as it starts from neutral atoms. Every run is a single point at a structure that r²SCAN relaxed in our DFT code, in a cell that a learned potential had quenched. A defect's structure is a minimum from a search about one site. It needn't be the lowest there, nor its charge the stable one. The cell has one defect for about 100 O, and a uniform background cancels any charge. Its O are matched to the perfect film's by the least movement, which also names any vacant site, and a distance from the defect is from the nearest of that site and its H. r²SCAN and LAK are meta-GGAs, and HSE06 is a screened hybrid. A shift is a core electron's binding energy, as XPS sees it, less its element's mean in the perfect cell. An initial-state shift has no hole, and is that of the depth of r²SCAN's 1s level, for the metals too. A shift with the hole comes from the cost in total energy of taking an electron from one atom's O 1s, In 3d, Ga 2p or Zn 2p shell and out of the cell, while the valence electrons relax, without spin, and the atoms and the other core electrons are held. That cost less the 1s level's depth is set against its mean over eight O, or two atoms of that metal, drawn at random from the perfect cell, and the difference is added to the initial-state shift. A defect's cell is aligned with the perfect one on the levels of the half of the atoms that lie furthest from the defect. The atoms described are any hydroxyl's O, the nearest metal to any H on metal and, where electrons are trapped, the nearby metal or pair of metals whose spheres gain most s electrons in r²SCAN. Beside an H, those must also match the metals that hold the electrons in our DFT code. If that leaves no O or no metal, the most changed one is added, which is that within 4 Å whose 1s level the defect moves most, up or down. In, Ga and Zn count as bonded to O within 2.65, 2.35 and 2.5 Å, and to H within 2.45, 2.2 and 2.25, and H to O within 1.3.", "film's_making": "The film is modelled by 8 cubic, periodic and stoichiometric cells of 180 atoms, with no surface and no hydrogen of their own. A learned potential cooled each from a melt, at 10 K/ps from 1,900 to 700 K, at no pressure. r²SCAN relaxed the cells to zero pressure, though a cube keeps a shear stress of about 1 GPa, and aged them: it put a vacancy (neutral, and +2) or a proton at each O, or a hydride beside each metal atom, relaxed, undid that and relaxed again, and kept any form that was over 0.04 eV lower with no O–O or metal–metal bond. A wider search can still find lower ones. A sputtered or ALD film isn't made so, and its structure may differ.", "known_errors": "An initial-state shift can have the wrong sign beside a defect: in our first 450 or so defects, r²SCAN's hole added 0.4 to 1.0 eV at a hydroxyl, and took 0.3 to 1.0 eV from a metal with trapped electrons, 0.2 ± 0.1 from a hydride's metal and 0.1 ± 0.2 from an O beside a vacancy. Beside a charged defect that was alone, with no free carriers, the shifts would be roughly 0.2 eV higher for each positive charge and lower for each negative one, which can be 100% of them, and that isn't added. The few drawn atoms leave the zero of the shifts with a hole unsure by about 0.04 eV, or 8% of a shift of 0.5 eV. In five defects' cells, a cutoff of 600 eV or four k-points moved r²SCAN's shifts by at most 0.01 eV, or 2% of their mean size. Between gases, such shifts were within about 5% of those of PySCF with all electrons, though each metal had only two or three gases. No larger cell was tried, and no second code has repeated a film.", "lab_check": "Against hydroxyls' measured O 1s shifts in eight crystalline hydroxides and oxyhydroxides, r²SCAN's were 14% (0.16 eV) off on average, mostly too small, which passes our bar of 25%. LAK's and HSE06's were 12% off. In amorphous InGaZnO₄, ZnGa₂O₄ and ZnAl₂O₄, seven separations of O 1s from a metal's line, less the same in that metal's own oxide, were 92% (0.23 eV) off in r²SCAN, which misses that bar, though the sources themselves scatter by 0.1 to 0.3 eV. The shifts of metal–metal bonds in GaSe and InSe had the right sign and were 33% too small, but are too few for a test. No shift at a vacancy or a hydride was checked.", "series": "XPS shifts: oxygen vacancies in amorphous Ga₂O₃", "cell": {"name": "cell 4, site 179, from a later search", "atoms_with_no_defect": "Ga72 O108", "side_Å": 12.82, "film's_density_g/cm³": 5.26}, "charge": "0", "metals_about_the_vacant_site_in_the_perfect_film": "Ga3", "atoms_within_4_Å_of_the_defect_or_described_below,_by_their_numbers_in_this_cell,_xyz_in_Å": "the vacant site: 0.00 0.00 0.00; Ga 8: 0.57 0.32 1.03; Ga 66: -1.85 0.17 0.35; O 75: 1.68 -0.94 0.03; Ga 47: 1.58 -0.45 -1.84; O 167: 1.08 1.37 -1.89; O 174: 1.80 1.76 0.96; O 127: -0.06 -2.35 1.73; O 120: -2.58 -1.40 -0.38; O 122: 0.49 0.02 2.92; O 103: 0.71 -1.92 -2.59; Ga 34: 1.77 -2.79 0.54; O 166: -1.78 1.39 -2.52; Ga 22: 1.84 2.75 -0.89; O 171: -2.63 0.77 2.12; O 123: -3.22 1.44 -0.25; O 89: -1.66 3.30 0.38; O 72: 0.48 -3.75 -0.38; Ga 69: 0.01 -1.70 3.46; Ga 6: -2.28 2.83 -1.40; Ga 48: -0.17 2.24 -3.30; Ga 43: -1.39 -3.54 1.22", "about_this_form": ["A wider search in r²SCAN has since found a lower form at this site and charge.", "The film doesn't go back once this defect is undone, so its changes include a lasting rearrangement."], "atoms": [{"line": "O 1s of atom 123", "is": "the most changed O within 4 Å", "neighbours_(and_how_many_O_each_metal_has)": "Ga at 1.92 Å (5 O), Ga at 1.96 Å (3 O), Ga at 2.03 Å (5 O), Ga at 2.10 Å (5 O)", "from_the_defect_Å": 3.53, "in_the_perfect_film": "Ga at 1.82 Å (4 O), Ga at 1.98 Å (5 O), Ga at 2.00 Å (5 O)", "moved_from_there_Å": 0.17, "initial-state_shift_in_r²SCAN_eV": 0.12, "of_which_the_change_from_the_perfect_film_eV": 0.64, "shift_with_the_hole_eV": {"r²SCAN": -0.02, "LAK": -0.04, "HSE06": -0.01}}, {"line": "Ga 2p of atom 66", "is": "a metal with a share of the trapped electrons", "neighbours": "O at 1.88, 1.96 and 2.02 Å; nearest metal Ga at 2.51 Å", "from_the_defect_Å": 1.89, "in_the_perfect_film": "O at 1.84, 1.84, 1.89 and 1.90 Å; nearest metal Ga at 3.17 Å", "moved_from_there_Å": 0.79, "s_electrons_gained_in_r²SCAN": 0.14, "initial-state_shift_in_r²SCAN_eV": 0.49, "of_which_the_change_from_the_perfect_film_eV": 0.1, "shift_with_the_hole_eV": {"r²SCAN": 0.14, "LAK": 0.11, "HSE06": 0.13}}, {"line": "Ga 2p of atom 8", "is": "a metal with a share of the trapped electrons", "neighbours": "O at 1.90, 1.92 and 1.95 Å; nearest metal Ga at 2.51 Å", "from_the_defect_Å": 1.22, "in_the_perfect_film": "O at 1.87, 1.89, 1.92, 1.99 and 2.17 Å; nearest metal Ga at 2.90 Å", "moved_from_there_Å": 0.96, "s_electrons_gained_in_r²SCAN": 0.11, "initial-state_shift_in_r²SCAN_eV": 0.35, "of_which_the_change_from_the_perfect_film_eV": 0.15, "shift_with_the_hole_eV": {"r²SCAN": -0.02, "LAK": -0.06, "HSE06": -0.04}}], "other_atoms_within_4_Å": {"columns": "the atom (and its neighbours), its distance from the defect in Å, its initial-state shift in r²SCAN, and the change in that from the perfect film, in eV", "rows": ["O 75 (Ga3, was Ga4) 1.92 0.63 0.54", "Ga 47 (4 O) 2.46 0.59 0.33", "O 167 (Ga3) 2.57 0.19 0.16", "O 174 (Ga4, was Ga3) 2.70 0.10 0.19", "O 127 (Ga3) 2.92 0.05 -0.03", "O 120 (Ga3) 2.96 0.44 -0.08", "O 122 (Ga3) 2.96 0.20 0.18", "O 103 (Ga3) 3.30 0.17 0.15", "Ga 34 (5 O, was 4 O) 3.35 0.59 0.40", "O 166 (Ga3) 3.39 -0.29 0.07", "Ga 22 (5 O, was 4 O) 3.42 -0.11 -0.01", "O 171 (Ga3) 3.46 0.37 -0.46", "O 89 (Ga3) 3.72 0.06 0.26", "O 72 (Ga3) 3.80 0.32 0.14", "Ga 69 (4 O, was 5 O) 3.86 -0.23 -0.12", "Ga 6 (5 O) 3.89 -0.05 0.23", "Ga 48 (6 O) 3.99 -0.30 0.21", "Ga 43 (4 O) 4.00 0.17 0.21"]}, "initial-state_shifts_in_r²SCAN_of_the_cell's_107_O": {"mean_change_from_the_perfect_film_of_the_12_within_4_Å_eV": 0.15, "greatest_eV": {"here": 0.86, "at_the_same_sites_in_the_perfect_film": 0.87}, "number_over_+0.8_eV": {"here": 2, "at_the_same_sites_in_the_perfect_film": 2}}, "mean_seconds_for_one_hole_on_16_vCPUs,_with_the_last_two_starting_from_r²SCAN's_orbitals": {"the start in PBEsol": 353, "r²SCAN": 415, "LAK": 453, "HSE06": 3174}, "run_times": ["r²SCAN ground state, with core levels and field gradients, in VASP, 2 runs (179 to 180 atoms): 483 to 723 s each on 16 vCPUs (AMD EPYC, Intel Xeon).", "single points with a core hole in r²SCAN, then LAK, then HSE06, in VASP, 3 runs (179 atoms): 4,110 to 4,556 s each on 16 vCPUs (Intel Xeon).", "LAK ground state, with core levels and field gradients, in VASP (179 atoms): 747 s on 16 vCPUs (Intel Xeon).", "HSE06 ground state, with core levels and field gradients, in VASP (179 atoms): 4,127 s on 16 vCPUs (AMD EPYC)."]}